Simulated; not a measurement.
{"material": "amorphous SiO₂/largely crystalline HfO₂ with an oxide layer of In", "family": "dipole layers between amorphous silica and largely crystalline hafnia", "design": {"dopant": "In", "codopant": null, "share": 50}, "added_cations_1e14_per_cm2": {"In": 7.26}, "method": "Learned potentials made this structure. NEP89 quenched the two films, and PET-MAD relaxed them, and then, with every mass set to 25 u, melted the middle of the stack at 5000 K, held it at 3200 K for 4.5 ps, cooled it to 1400 K in 9 ps and then to 100 K, and relaxed it. r²SCAN at 500 eV (PAW, Γ point, dipole correction) then relaxed it for up to 12 steps, towards 0.12 eV/Å. Atoms tagged 0 stayed where the potentials put them, and those tagged 2 moved as one body. The undoped stacks' and crystalline oxides' values were calculated beforehand in the DFT code, with the same PAW files. A threshold shift is the vacuum step of a blank, which is the same stack with a layer of HfO₂, less this stack's.", "check_against_measurements": "This method missed its check: for six elements, differences between mean shifts were 0.32 V off, where 0.25 was allowed and predicting no change gives 0.44. That supports a large change's direction, and not its size. The other quantities are unchecked. No measured shift was compared for In.", "limits": "There is no silicon channel, gate metal or fixed charge, and the layer was put at the interface by hand. The potentials have no explicit long-range electrostatics. PET-MAD's energies favour large dipoles more than r²SCAN's do, so it probably exaggerates differences between layers. The slab's free faces can set its gap. The melt's height is fixed by an assumed volume for each oxide, which the added thickness mostly repeats.", "note": "This is one small glass. Its step scatters from glass to glass by 0.6 to 1.2 V, depending on the layer, so only the mean of many is a prediction. A state's shares are as the DFT code divides it among the atoms, and another division would give other shares.", "zero_of_the_shifts": "The blank only adds HfO₂ to HfO₂, which should shift nothing, yet its vacuum step lies 0.26 ± 0.05 V from that of the stack with no layer, for an unknown cause. So the zero of these shifts is unsure by about that much, and those from the blank were mostly more negative than the measured ones. This layer's mean shift is negative from the blank and positive from the stack with no layer, so the calculation doesn't show which way it moves a threshold.", "threshold_shift_of_all_cells_V": {"mean": -0.026, "standard_error": 0.066, "cells": 124, "mean_from_the_stack_with_no_layer": 0.25}, "r2SCAN": {"vacuum_step_hafnia_less_silica_eV": -1.296, "slab_gap_eV": 2.421, "highest_filled_state_shares": {"O": 0.95, "Si": 0.02, "Hf": 0.0, "In": 0.02}, "lowest_empty_state_shares": {"O": 0.5, "Si": 0.02, "Hf": 0.02, "In": 0.45}, "threshold_shift_V": -0.288, "largest_force_left_eV_per_angstrom": 0.06, "dopants": {"In": {"effective_coordination_number": 4.21, "oxygen_bond_angstrom": 2.105, "share_of_its_oxygens_on_Si": 0.48, "share_of_its_oxygens_on_Hf": 0.52}}, "Si_O_Si_bridges": 40, "oxygens_on_one_Si": 16, "O_O_bonds": 0}, "structure_from_the_learned_potentials": {"cell_angstrom": [10.5, 10.5, 29.0], "elements": "O O Si O O O O Si O O O Si O O O Si O Si Si O O O O O O O Si O Si Si O O O Si O O Si O Si O Si O O O O Si O O Si O Si O O O O Si O O Si O O Si Si O O Si Si O Si Si O O O Hf O Hf O Hf Hf Hf Hf Hf O O O O O Hf O O O O O O O Hf O Hf O Hf O Hf O O Hf O Hf O Hf O O O Hf O O O O Hf O O O O O Hf O Hf Hf O O O Hf O Hf O O O O Hf O Hf O O O O In O O O In O O In In O In In In O O O In O O O", "tags": "01110110011110011111010011011001010100000110011000001100011110110000110111122212122222121112121122212221112212111122212212121121121111112222212111111111111111111111", "positions_angstrom": [[8.967, 6.445, 8.263], [8.318, 0.446, 12.696], [2.713, 3.833, 11.927], [4.877, 6.711, 9.89], [9.405, 0.626, 8.149], [9.102, 6.422, 12.651], [9.266, 5.012, 10.408], [9.169, 3.607, 6.394], [5.308, 5.463, 5.435], [5.726, 4.459, 17.966], [5.708, 10.328, 11.94], [4.966, 9.04, 12.752], [2.589, 7.298, 11.17], [7.286, 8.563, 8.026], [1.901, 3.538, 7.676], [9.351, 1.601, 12.114], [7.696, 10.097, 10.323], [2.061, 4.367, 9.057], [9.145, 10.451, 9.593], [2.608, 9.613, 9.841], [4.008, 9.13, 7.515], [3.681, 4.62, 9.097], [6.119, 5.39, 7.868], [0.86, 5.498, 8.936], [3.458, 9.568, 12.318], [8.618, 3.023, 12.382], [3.455, 10.267, 8.511], [7.045, 5.104, 11.822], [2.364, 8.927, 11.312], [6.698, 5.622, 6.316], [3.082, 10.198, 5.353], [9.743, 1.08, 10.599], [2.336, 0.606, 7.687], [5.21, 8.129, 15.586], [7.866, 4.524, 5.969], [0.19, 1.433, 12.966], [9.377, 0.523, 6.522], [7.292, 7.122, 5.96], [1.704, 3.716, 6.073], [3.676, 7.601, 5.22], [1.979, 0.696, 6.092], [0.994, 8.967, 12.264], [4.914, 7.469, 12.326], [3.804, 6.419, 7.4], [4.608, 0.813, 9.034], [8.845, 0.903, 16.733], [6.407, 2.609, 11.139], [8.884, 2.026, 6.069], [8.414, 7.812, 8.937], [9.402, 3.874, 7.979], [4.685, 5.792, 8.591], [0.396, 0.261, 5.944], [1.83, 3.728, 10.533], [9.426, 0.536, 15.319], [2.661, 4.949, 5.51], [9.754, 5.168, 8.884], [0.123, 4.007, 5.711], [1.828, 4.216, 13.238], [7.015, 3.516, 12.302], [3.814, 5.069, 11.794], [7.845, 7.235, 10.372], [7.172, 8.71, 6.392], [8.297, 5.967, 11.296], [3.442, 2.423, 12.167], [8.358, 9.813, 6.023], [4.127, 9.036, 5.899], [3.829, 6.07, 5.817], [2.122, 2.226, 5.516], [4.067, 6.572, 11.301], [7.332, 9.962, 11.903], [5.762, 9.239, 5.726], [9.612, 8.887, 9.302], [7.933, 2.24, 16.635], [7.27, 3.134, 18.316], [5.637, 1.905, 18.044], [3.943, 9.457, 22.246], [0.441, 5.576, 23.725], [2.19, 1.62, 23.349], [3.868, 8.358, 18.643], [7.438, 4.213, 22.256], [5.669, 5.803, 19.606], [2.191, 6.872, 23.354], [9.181, 5.623, 21.774], [7.443, 8.02, 23.78], [9.178, 0.372, 21.762], [0.44, 8.018, 23.776], [3.903, 9.709, 20.186], [0.44, 4.21, 22.251], [7.574, 9.64, 20.064], [2.02, 0.957, 14.842], [7.584, 1.712, 19.688], [5.693, 8.342, 21.965], [5.598, 9.648, 18.358], [2.19, 5.622, 21.77], [9.336, 7.269, 18.112], [2.714, 10.404, 16.401], [7.438, 2.768, 23.778], [7.44, 9.459, 22.246], [9.187, 3.096, 21.962], [9.042, 5.753, 19.553], [9.19, 8.342, 21.962], [0.439, 9.458, 22.247], [7.435, 0.326, 23.72], [2.231, 4.242, 18.199], [7.249, 8.428, 18.256], [0.384, 9.773, 20.128], [9.186, 1.622, 23.348], [5.689, 3.096, 21.964], [2.132, 0.612, 19.681], [5.692, 5.624, 21.772], [7.089, 8.613, 12.765], [10.003, 1.266, 17.83], [3.968, 3.113, 18.142], [2.096, 7.084, 18.259], [3.942, 0.323, 23.719], [2.192, 3.093, 21.959], [0.441, 2.766, 23.771], [9.282, 0.397, 19.64], [5.688, 0.373, 21.76], [3.941, 8.017, 23.776], [7.424, 4.456, 20.042], [2.191, 8.343, 21.962], [7.402, 6.972, 19.742], [5.692, 6.872, 23.358], [6.792, 8.309, 16.066], [0.304, 10.337, 14.162], [5.688, 1.618, 23.349], [0.576, 1.904, 19.892], [4.032, 4.392, 19.999], [0.432, 0.325, 23.718], [5.666, 0.63, 19.655], [0.248, 6.328, 15.292], [2.326, 5.627, 19.642], [2.556, 1.618, 17.568], [2.277, 9.692, 18.222], [3.867, 1.727, 19.789], [7.437, 5.576, 23.736], [9.189, 6.873, 23.358], [3.937, 2.765, 23.778], [3.941, 4.209, 22.252], [2.188, 0.37, 21.766], [0.393, 4.998, 20.032], [3.94, 5.575, 23.728], [3.939, 6.904, 20.045], [5.605, 4.696, 15.195], [6.252, 3.461, 13.718], [9.67, 8.619, 14.209], [3.969, 3.543, 15.993], [7.93, 7.509, 14.348], [0.442, 3.392, 16.024], [7.671, 5.592, 15.268], [4.75, 1.521, 10.915], [0.514, 3.086, 18.132], [5.016, 9.207, 14.352], [0.555, 7.614, 16.948], [2.19, 3.069, 14.906], [9.421, 4.695, 15.757], [4.016, 8.78, 16.528], [5.531, 7.177, 18.104], [9.082, 4.351, 17.995], [0.396, 7.168, 13.332], [8.334, 10.127, 17.659], [1.224, 9.223, 15.787], [4.929, 6.626, 15.133]]}, "structure_after_r2SCAN": {"cell_angstrom": [10.5, 10.5, 29.0], "elements": "O O Si O O O O Si O O O Si O O O Si O Si Si O O O O O O O Si O Si Si O O O Si O O Si O Si O Si O O O O Si O O Si O Si O O O O Si O O Si O O Si Si O O Si Si O Si Si O O O Hf O Hf O Hf Hf Hf Hf Hf O O O O O Hf O O O O O O O Hf O Hf O Hf O Hf O O Hf O Hf O Hf O O O Hf O O O O Hf O O O O O Hf O Hf Hf O O O Hf O Hf O O O O Hf O Hf O O O O In O O O In O O In In O In In In O O O In O O O", "tags": "01110110011110011111010011011001010100000110011000001100011110110000110111122212122222121112121122212221112212111122212212121121121111112222212111111111111111111111", "positions_angstrom": [[8.967, 6.445, 8.263], [8.558, 0.488, 12.66], [2.824, 3.893, 11.88], [4.889, 6.759, 9.847], [9.405, 0.626, 8.149], [9.321, 6.57, 12.542], [9.294, 5.013, 10.404], [9.169, 3.607, 6.394], [5.308, 5.463, 5.435], [6.158, 4.617, 17.67], [5.888, 10.477, 11.949], [5.192, 9.102, 12.668], [2.681, 7.311, 11.275], [7.286, 8.563, 8.026], [1.901, 3.538, 7.676], [9.595, 1.628, 12.046], [7.792, 10.175, 10.305], [2.07, 4.375, 9.046], [9.247, 10.439, 9.578], [2.626, 9.563, 9.784], [4.008, 9.13, 7.515], [3.697, 4.613, 9.087], [6.119, 5.39, 7.868], [0.86, 5.498, 8.936], [3.685, 9.622, 12.165], [8.838, 3.038, 12.287], [3.455, 10.267, 8.511], [7.214, 5.148, 11.936], [2.509, 8.966, 11.281], [6.698, 5.622, 6.316], [3.082, 10.198, 5.353], [9.945, 1.03, 10.55], [2.336, 0.606, 7.687], [5.53, 8.197, 15.452], [7.866, 4.524, 5.969], [0.47, 1.489, 12.835], [9.377, 0.523, 6.522], [7.292, 7.122, 5.96], [1.704, 3.716, 6.073], [3.676, 7.601, 5.22], [1.979, 0.696, 6.092], [1.173, 9.072, 12.231], [5.089, 7.524, 12.258], [3.804, 6.419, 7.4], [4.608, 0.813, 9.034], [9.258, 1.038, 16.546], [6.552, 2.685, 11.131], [8.884, 2.026, 6.069], [8.414, 7.812, 8.937], [9.402, 3.874, 7.979], [4.685, 5.792, 8.591], [0.396, 0.261, 5.944], [1.887, 3.75, 10.532], [9.774, 0.605, 15.134], [2.661, 4.949, 5.51], [9.754, 5.168, 8.884], [0.123, 4.007, 5.711], [1.958, 4.323, 13.179], [7.235, 3.527, 12.31], [3.963, 5.093, 11.742], [7.858, 7.247, 10.375], [7.172, 8.71, 6.392], [8.404, 6.02, 11.305], [3.58, 2.5, 12.146], [8.358, 9.813, 6.023], [4.127, 9.036, 5.899], [3.829, 6.07, 5.817], [2.122, 2.226, 5.516], [4.185, 6.609, 11.304], [7.492, 10.083, 11.894], [5.762, 9.239, 5.726], [9.644, 8.861, 9.285], [8.407, 2.422, 16.447], [7.7, 3.291, 18.119], [6.078, 2.067, 17.855], [4.365, 9.626, 22.03], [0.864, 5.744, 23.51], [2.612, 1.789, 23.134], [4.243, 8.486, 18.492], [7.861, 4.382, 22.04], [6.08, 5.946, 19.389], [2.614, 7.041, 23.138], [9.604, 5.792, 21.559], [7.866, 8.189, 23.565], [9.601, 0.541, 21.547], [0.863, 8.187, 23.561], [4.312, 9.871, 19.983], [0.863, 4.378, 22.036], [7.96, 9.802, 19.859], [2.386, 1.018, 14.653], [8.029, 1.871, 19.476], [6.116, 8.511, 21.75], [5.976, 9.806, 18.142], [2.612, 5.791, 21.555], [9.726, 7.432, 17.917], [3.147, 10.482, 16.19], [7.861, 2.936, 23.563], [7.863, 9.627, 22.031], [9.61, 3.265, 21.747], [9.455, 5.924, 19.35], [9.612, 8.511, 21.746], [0.862, 9.626, 22.032], [7.858, 0.494, 23.505], [2.633, 4.347, 18.014], [7.634, 8.588, 18.075], [0.802, 9.912, 19.916], [9.609, 1.791, 23.133], [6.111, 3.265, 21.749], [2.546, 0.759, 19.46], [6.114, 5.793, 21.557], [7.207, 8.721, 12.734], [10.452, 1.359, 17.618], [4.369, 3.226, 17.922], [2.461, 7.211, 18.094], [4.365, 0.492, 23.504], [2.615, 3.262, 21.744], [0.863, 2.935, 23.556], [9.707, 0.54, 19.429], [6.11, 0.542, 21.545], [4.364, 8.186, 23.561], [7.829, 4.62, 19.818], [2.613, 8.512, 21.746], [7.804, 7.127, 19.546], [6.115, 7.04, 23.143], [7.105, 8.469, 15.888], [0.671, 10.386, 14.014], [6.111, 1.787, 23.134], [0.975, 2.04, 19.7], [4.478, 4.531, 19.762], [0.855, 0.494, 23.503], [6.093, 0.776, 19.441], [0.694, 6.326, 15.156], [2.734, 5.748, 19.434], [2.994, 1.718, 17.34], [2.678, 9.824, 18.02], [4.28, 1.871, 19.573], [7.86, 5.745, 23.521], [9.612, 7.042, 23.142], [4.36, 2.934, 23.563], [4.363, 4.378, 22.037], [2.61, 0.539, 21.551], [0.803, 5.132, 19.827], [4.363, 5.744, 23.512], [4.346, 7.027, 19.864], [6.027, 4.77, 15.195], [6.583, 3.42, 13.773], [10.014, 8.631, 14.211], [4.32, 3.63, 15.822], [8.224, 7.613, 14.252], [0.812, 3.437, 15.861], [8.068, 5.676, 15.155], [4.89, 1.595, 10.878], [0.89, 3.229, 17.959], [5.153, 9.3, 14.268], [0.937, 7.715, 16.736], [2.557, 3.125, 14.765], [9.804, 4.726, 15.558], [4.341, 8.775, 16.416], [5.927, 7.328, 17.926], [9.509, 4.511, 17.806], [0.685, 7.175, 13.237], [8.706, 10.288, 17.476], [1.652, 9.301, 15.6], [5.349, 6.695, 14.959]]}, "run_times": ["melt and quench of 2 cells with the learned potential PET-MAD, 64 runs (164 atoms): 2,241 to 4,167 s each on 4 vCPUs (AMD EPYC, Intel Xeon).", "r²SCAN relaxation, 127 runs (164 atoms): 98 to 1,196 s each on 16 vCPUs (AMD EPYC, Intel Xeon).", "HSE06 single point, 4 runs (164 atoms): 420 to 508 s each on 16 vCPUs (AMD EPYC)."]}